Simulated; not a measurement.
{"formula": "CaScAl", "space_group": "P6_3/mmc", "property": "optical response and colour of a metal", "method": {"name": "r²SCAN", "program": "dft", "known_error": "In our tests on 21 metals, its reflectance near 633 nm missed the measured one by 4 percentage points in the median, but by 19 to 28 in copper, TiN and AuAl₂, and in an earlier test by 38 in VN."}, "notes": ["The spectrum is that of independent particles, without local fields or spin–orbit coupling. The free electrons' damping isn't calculated, but taken as 0.1 eV. The transitions between bands are smeared by 0.1 eV, and their lifetimes, which would smooth peaks and dips, are left out.", "A reflectance is a flat surface's at normal incidence, and the colour is that of its mirror reflection in daylight. They and ε are means over polarisations. The film is free-standing and has that mean ε, and the sunlight is AM1.5G. The sphere is far smaller than the wavelength, and a value for a range is a mean over photon energy. The dip is the lowest clear local minimum from 390 to 750 nm, and its place is only rough.", "The lowest plasmon is taken as the first energy at which ε₁ rises through zero with an ε₂ under 2, or under 5 if that zero is sharp. The strongest peak of energy loss can lie far higher."], "values": {"unscreened_plasma_energy_of_free_electrons_eV": 1.78, "least_unscreened_plasma_energy_over_polarisations_eV": 1.69, "polarisation_of_plasmon_and_onset": "along c", "lowest_plasmon_eV": 4.25, "interband_onset_eV": null, "width_of_clear_window_above_plasmon_eV": 0.0, "reflectance_percent": {"450 nm": 39, "550 nm": 57, "633 nm": 57, "650 nm": 58}, "permittivity_at_633_nm": {"ε1": -3.4, "ε2": 16}, "dip_in_reflectance": {"wavelength_nm": 440, "reflectance_percent": 38}, "interband_ε2": {"0.5 eV": 26, "0.75 eV": 39, "1 eV": 51, "1.25 eV": 38, "1.5 eV": 25, "2 eV": 16, "3 eV": 11, "5 eV": 6.6}, "plasmonic_quality_−ε1/ε2_at_633_nm": 0.22, "colour_CIELAB": {"L*": 80, "a*": -4, "b*": 15, "C*": 15}, "sunlight_absorbed_by_an_opaque_piece_percent": 42, "daylight_through_a_10_nm_film_percent": 33, "width_of_hyperbolic_range_eV": 0.0, "absorption_of_a_small_sphere_in_water_um2_per_um3": {"400 to 700 nm": 24, "700 to 1350 nm": 5.0}, "mean_interband_ε2_from_800_to_2500_nm": 38}, "structure": {"cell": {"a": 5.089, "c": 6.678}, "sites": [["Ca", "2a", 0, 0, 0], ["Sc", "2c", "1/3", "2/3", 0.25], ["Al", "2d", "1/3", "2/3", 0.75]], "relaxed_in": "r²SCAN", "starting_structure": "a calculated one from the Alexandria database"}, "ground_state": {"method": "r²SCAN", "program": "dft", "energy_above_hull_meV_per_atom": 122, "magnetic_order": "none"}, "notes_on_the_results": {"notes": ["The free electrons' plasma energy is 1.78 eV (1.7 across c and 1.9 along c). The plasmon is given for light polarised along c, where the crystal conducts best. That polarisation's ε₁ first rises through zero at 0.26 eV, but with an ε₂ of 66 that is too damped to count as a plasmon. The lowest zero that is sharp, or has little loss, is the plasmon at 4.25 eV. By axis, the lowest plasmons are: 4.14 eV (a zero at 0.25 eV is too damped) across c and 4.25 eV (a zero at 0.26 eV is too damped) along c.", "Up to 8 eV, the mean ε₂ of the transitions between bands has local peaks of 57 at 1.1 eV, 12 at 3.1 eV and 7.5 at 5.9 eV. For light polarised along c, the ε₂ of the transitions between bands is already over 1 at 0.3 eV, the lowest energy that is looked at, so no onset is given. It is over 1 at the plasmon, so no clear window, in which it would stay under 1, opens there.", "At 633 nm, by axis, ε is −6.9 + 13i across c and 3.5 + 22i along c. Depending on the polarisation, it reflects 60% across c and 53% along c, a contrast of 7 points.", "Between 0.5 and 5 eV, a small sphere of it in water absorbs with its most prominent peak at 3.96 eV, where its cross-section for each volume is 105 μm² per μm³ and ε is −2.7 + 2.8i for the polarisation that absorbs most. The sphere's plasmon needs ε₁ near −3.5 and a small ε₂.", "From 4.68 eV to 5.25 eV, ε₁ is negative for one polarisation and positive for another, and that is the widest of several such stretches. But to count as hyperbolic it has to be larger in size than ε₂ in both, and no such range is 0.05 eV wide. Within that stretch it comes nearest at 4.81 eV, where ε is 1.4 + 7.4i across c and −1.2 + 6.6i along c."]}, "run_times": {"this_property": ["r²SCAN single point with independent-particle optics (6 atoms, 567 k-points, 87 bands, k·p interpolation between the k-points): 47 s on 4 vCPUs (Intel Xeon)."]}}